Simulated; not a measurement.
{"formula": "Rb3Mg2PaSe6", "space_group": "C2/m", "property": "orbital make-up of the electronic states", "method": {"name": "r²SCAN+rVV10, with Löwdin's projections of the states", "program": "our DFT code", "known_error": "In our tests on 61 crystals, our DFT code and VASP agreed within 0.05 eV on a centre and 1 point on a share nine times in ten, but another choice of orbitals often changes a share by 10 to 60% of itself, and typically moves a centre by 0.1 eV, or by 0.3 for an early metal's d and 0.7 for a metal's p."}, "notes": ["Our DFT code projects the states on free atoms' orbitals, made orthogonal by Löwdin's method, and our own script averages over energy, so counts and shares are approximate.", "A shell's centre is the mean energy of the middle 80% of its filled states, over all its element's atoms, and its marks are the means around their 10% and 90% points. Its count includes its share of the bonds, so a formally empty shell has one too.", "Energies are from the valence-band top, and states are counted down to −12 eV, or −17 for Rb 4p, Pa 6d and Se 4p. A shell may have gaps between its marks, so its centre is a mean and needn't be a level. Weight in a distant band can pull a mark far out, and the centre too.", "In reality the 5f states of Pa are much changed by spin–orbit coupling and by correlation, which are left out, so their figures are only a rough guide.", "The shares of the highest filled and the lowest empty state are means over any states that are degenerate with them. Those within 0.3 eV can differ, since a flatter band nearby can outweigh that state.", "The rest of the states lies in shells that aren't named, such as most elements' outer s, or in no orbital, as between the atoms. Most metals' empty p shells aren't projected on, so their neighbours' counts and shares take in part of that weight.", "The d shell of Pa is wide enough to take in part of the neighbours' states, so its weight in the filled states can be too high.", "These states are calculated without spin–orbit coupling, which would split Rb 4p and Se 4p.", "The remaining notes are on the crystal's structure and ground state.", "Few compounds of Pa have been made, so a missing competing phase is likelier than usual.", "The gap in r²SCAN+rVV10 is typically 20 to 30% too narrow, by our tests.", "With spin–orbit coupling a gap in r²SCAN+rVV10 is usually too narrow, so it needn't be nearer the real one than the gap without."], "values": {"filled_shells": {"Rb 4p": {"electrons_per_atom": 6.0, "centre_eV": -10.49, "lower_mark_eV": -11.1, "upper_mark_eV": -10.2}, "Pa 6d": {"electrons_per_atom": 2.7, "centre_eV": null, "lower_mark_eV": null, "upper_mark_eV": -1.2}, "Pa 5f": {"electrons_per_atom": 1.7, "centre_eV": -0.75, "lower_mark_eV": -2.5, "upper_mark_eV": -0.3}, "Se 4p": {"electrons_per_atom": 5.0, "centre_eV": -1.34, "lower_mark_eV": -2.8, "upper_mark_eV": -0.3}}, "shares_within_0.3_eV_of_the_valence_band_top_percent": {"Se 4p": 90, "Pa 5f": 7, "the rest": 3}, "shares_within_0.3_eV_of_the_conduction_band_bottom_percent": {"Pa 5f": 94, "Se 4p": 3, "the rest": 2}, "shares_of_the_highest_filled_state_percent": {"Se 4p": 98, "the rest": 1}, "shares_of_the_lowest_empty_state_percent": {"Pa 5f": 99, "the rest": 1}}, "structure": {"cell": {"a": 7.054, "b": 12.225, "c": 8.234, "beta": 106.54}, "sites": [["Rb", "2a", 0, 0, 0], ["Rb", "4g", 0, 0.3309, 0], ["Mg", "4h", 0, 0.1663, 0.5], ["Pa", "2d", 0, 0.5, 0.5], ["Se", "4i", 0.2316, 0, 0.6921], ["Se", "8j", 0.2301, 0.3337, 0.6908]], "relaxed_in": "r²SCAN+rVV10", "starting_structure": "a calculated one from the Alexandria database"}, "ground_state": {"method": "r²SCAN+rVV10", "program": "our DFT code", "energy_above_hull_meV_per_atom": 5, "magnetic_order": "none"}, "notes_on_the_results": {"notes": ["Part of Pa 6d lies far down, among the s bands, which pull its lower mark down to −11.7 eV, and can pull its centre too, which comes out at −3.62 eV, so neither is given as a value.", "The highest energy at which Rb 4p holds most of the states is −10.00 eV, and the next band begins 6.50 eV above that."]}, "run_times": {"this_property": ["Our DFT code, r²SCAN+rVV10 single point with density of states (12 atoms, 100 k-points, 700-point k-mesh for the density of states): 32 s on 16 vCPUs (AMD EPYC)."]}}